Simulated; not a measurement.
{"formula": "K2HoWO4(PO4)", "space_group": "Ibca", "property": "relaxed structure and formation energy", "method": {"name": "r²SCAN", "program": "our DFT code", "known_error": "On compounds of trivalent lanthanides with 4f in the core in our tests, it missed measured volumes by 1.5% and five formation enthalpies by 0.1 eV per atom on average. Its competing phases and elements may have used any of our builds. Put on one zero, their energies agreed within 0.13 meV per atom in nine of ten, but about one magnetic run in fifty ended in another state."}, "notes": ["A learned potential took the relaxation's first steps, and DFT finished it. No distortion of lower symmetry was looked for, except any that an order of spins or orbitals brings, so the crystal may be unstable against one.", "The values with spin–orbit coupling rest on a further run, with no atom moved. All the others leave it out. In our tests on six compounds, our DFT code and VASP differed by 0.01 eV per atom on average in the coupling's effect on the formation energy.", "The hull is built from a list of measured and predicted phases of these elements, in the same method. Most of those were relaxed by a learned potential and then loosely by DFT, which in a few left the potential's cell as it was.", "A label such as O1 counts that element's sites, in the structure's order.", "Our list of phases has no other structure of this formula, so none was compared.", "Ho is calculated as trivalent, with its 4f electrons held in the core, so their moment and levels are left out. Its PAW file is pslibrary's, regenerated with an added f projector that was set by agreement with VASP.", "Holding 4f in the core leaves false steps in formation energy from one lanthanide to the next. In our tests against measurement, and relative to La₂O₃, the sesquioxides in plain r²SCAN are bound too weakly by 0.4 eV for each Pr, 0.25 for Nd and 0.1 for Sm, and too strongly by up to 0.1 for Tb to Er and 0.2 for Tm. Gd's and Lu's, with 4f in the valence, are 0.15 and 0.2 too weak on that scale. The steps are smaller in alloys. The energy above the hull mostly cancels these steps. A frozen 4f shell overstates the lanthanides' contraction. In our r²SCAN tests against measured cells, insulators' volumes were typically 2% too large with Pr or Nd and 1 to 2% too small with Dy to Tm, against 0.5% too large with Y, La or Lu.", "The gap in r²SCAN is usually too narrow, but the 4f levels that are left out, above all Pr's and Tb's, can really lie inside a wide gap, and make the real one narrower still.", "Its values with spin–orbit coupling are our DFT code's without it, plus the changes that VASP finds in r²SCAN, since our DFT code can't add it with our PAW files that hold 4f electrons in the core."], "structure": {"cell": {"a": 6.86, "b": 12.085, "c": 19.728}, "sites": [["K", "16f", 0.0299, 0.0803, 0.1563], ["Ho", "8d", 0.25, 0.324, 0], ["W", "8e", 0, 0.25, 0.3361], ["P", "8d", 0.25, 0.0691, 0], ["O", "16f", 0.0538, 0.1337, 0.7851], ["O", "16f", 0.076, 0.1502, 0.007], ["O", "16f", 0.2119, 0.2222, 0.3868], ["O", "16f", 0.2337, 0.0072, 0.5616]], "relaxed_in": "r²SCAN", "before_relaxation": {"source": "a measured one from the Crystallography Open Database", "space_group": "Ibca", "cell": {"a": 6.882, "b": 12.148, "c": 19.695}, "sites": [["K", "16f", 0.0313, 0.0799, 0.1561], ["Ho", "8d", 0.25, 0.3251, 0], ["W", "8e", 0, 0.25, 0.3345], ["P", "8d", 0.25, 0.0704, 0], ["O", "16f", 0.058, 0.1357, 0.7845], ["O", "16f", 0.0771, 0.1514, 0.0078], ["O", "16f", 0.2088, 0.2204, 0.3854], ["O", "16f", 0.2308, 0.0047, 0.5617]]}}, "values": {"formation_energy_eV_per_atom": -2.833, "energy_above_hull_meV_per_atom": 0, "band_gap_eV": 5.06, "gap_is_direct": true, "least_direct_gap_eV": 5.06, "density_g_per_cm3": 4.76, "volume_Å3_per_atom": 15.73, "magnetic_order_without_4f_moments": "none", "formation_energy_with_spin_orbit_eV_per_atom": -2.823, "band_gap_with_spin_orbit_eV": 5.01, "least_direct_gap_with_spin_orbit_eV": 5.01, "dimensions_of_bonding": 3, "is_polar": false, "nearest_neighbours_Å": {"P–O": 1.53, "W–O": 1.77, "Ho–O": 2.26, "K–O": 2.68}, "neighbours": {"K": "8 O at 2.68 to 3.15 Å", "Ho": "8 O at 2.26 to 2.42 Å", "W": "4 O (2 at 1.77 and 2 at 1.80 Å) [WO₄ tetrahedron]", "P": "4 O (2 at 1.53 and 2 at 1.55 Å)", "O1": "1 W at 1.77 Å and 3 K (1 at 2.68, 1 at 2.89 and 1 at 3.15 Å)", "O2": "1 P at 1.55 Å, 2 Ho at 2.26 and 2.42 Å and 1 K at 3.08 Å", "O3": "1 W at 1.80 Å, 1 Ho at 2.32 Å and 2 K at 2.90 and 3.09 Å", "O4": "1 P at 1.53 Å, 1 Ho at 2.38 Å and 2 K at 2.69 and 2.75 Å"}, "shortest_distances_of_other_pairs_Å": {"K–P": 3.44, "Ho–W": 3.77, "K–Ho": 3.81, "K–W": 3.83, "Ho–Ho": 3.87, "K–K": 3.94}, "lowest_mixture_of_other_formulas": [{"formula": "K3Ho(PO4)2", "space_group": "P2_1/m", "share_of_atoms": 0.538, "formation_energy_eV_per_atom": -2.836, "structure_is_from": "the Materials Project"}, {"formula": "KHoW2O8", "space_group": "C2/c", "share_of_atoms": 0.462, "formation_energy_eV_per_atom": -2.793, "structure_is_from": "the Materials Project"}], "energy_above_that_mixture_meV_per_atom": -17}, "measured": ["Measured at an unlisted temperature: a = 6.882 Å, b = 12.148 Å and c = 19.695 Å (Terebilenko et al., Acta Crystallographica E, 2008; COD 2220020). The relaxed volume is 0.7% smaller. In the measured cell, the relaxed fractional coordinates put every atom within 0.05 Å of its measured place.", "Measured: volume 15.83 Å³/atom (293 K, diffraction)."], "notes_on_the_results": {"notes": ["Through its 8 O, Ho shares edges with 2 Ho and 2 P, and corners with 2 W and 2 P. Through its 4 O, W shares corners with 2 Ho. Through its 4 O, P shares edges with 2 Ho, and corners with 2 Ho. That count leaves out K.", "The formation energy is relative to bcc K, hcp Ho (taken without spin, though weak 5d moments would lower that metal by about 20 meV per atom in r²SCAN with 4f frozen), bcc W, black P (measured enthalpies usually start from red P or else from white P, which lies higher) and O₂ molecules.", "The relaxed crystal is itself among the listed phases, one from the Materials Project, and the Materials Project or the COD lists a sample in its space group.", "No moments survive from a start with parallel spins.", "The band gap is direct, at Γ. The valence bands are as high at the zone-boundary point k = (0, 0, 1), to within 0.01 eV. Here k is in the reciprocal axes of the conventional cell.", "In VASP's r²SCAN, the gap with spin–orbit coupling is 5.01 eV, against 5.05 eV without it."]}, "run_times": {"relaxation_and_ground_state": ["The learned potential PET-OMat, first guess at the structure, which DFT may not use (52 atoms): 9 s on 4 vCPUs (Intel Xeon).", "Our DFT code, r²SCAN single point, 2 runs (52 atoms): 16 s (48 k-points) and 17 s (16 k-points, spin-polarised) on 16 vCPUs (AMD EPYC).", "Our DFT code, r²SCAN relaxation (52 atoms, 16 k-points, 6 steps): 17 s on 16 vCPUs (AMD EPYC).", "Our DFT code, r²SCAN single point with band energies, 2 runs (52 atoms, 16 k-points): 9 s (bands at 8 k-points) and 27 s (bands at 36 k-points) on 16 vCPUs."]}}